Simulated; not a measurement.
{"material": "amorphous Sc₀.₇B₀.₃O₀.₉₁N₀.₃₉ on GaN", "family": "amorphous insulators on GaN and silicon carbide", "design": {"channel": "GaN", "host": "Sc", "guest": "B", "share": 0.3, "nitrogen": 0.3}, "what": "one periodic stack of amorphous Sc₀.₇B₀.₃O₀.₉₁N₀.₃₉ and GaN(0001), with two interfaces", "formula": "Ga120Sc37B16H18N143O54", "method": "Quenched from the melt with the learned potential PET-MAD, and partly relaxed in r²SCAN with the channel's inner planes held. The barriers use this stack's line-up, HSE06 edges for the channel, and dielectric-dependent PBE0 edges for the vibrating glass. The channel is two mirrored halves, whose backs are capped with hydrogen and face each other across a gap.", "check_against_measurements": {"summary": "Barriers for holes were compared with 18 photoemission values from three groups, mostly of simple oxides on GaN. A change of insulator within one group's values was 0.63 eV off, against 1.03 eV for predicting no change, but among the metal oxides alone it was hardly better than predicting no change. Barriers for electrons failed the same check (1.6 eV off, no better than no change), and oxynitrides, the interface's own dipole and the other properties are unchecked.", "properties": {"barrier for holes": {"bar": "missed, with an error in a change of 0.63 eV, where 0.5 was allowed and predicting no change gives 1.03", "least_change_taken_as_resolved": "0.65 eV"}}, "failed": {"barrier for electrons": "an error in a change of 1.63 eV, against a bar of 0.50 and 1.60 for predicting no change"}}, "known_limit": "Against 12 measured cases on GaN and SiC, ten of this method's conduction edges were within about 0.8 eV, as often high as low. MgO's was about 3 eV too low, and that of an oxide of Al and Ti 1.5 eV too high. So a change in the barrier for electrons between insulators was no better than predicting none.", "caveats": ["By our own rule, a cell is partly crystallised if its cations' strongest Bragg peak is over half a perfect crystal's. Glassy ones have 0.15 to 0.4 of it, and some lie between.", "The hybrid's gaps of these glasses can miss those of real films by about 2 eV either way. Silica's is 9.9 eV against a measured 8.9 (Afanas'ev and Stesmans, 2000), and MgO's barriers on GaN are 2.3 eV for holes and 0.1 for electrons, against a measured 1.2 and 2.8 (Supardan and colleagues, 2019)."], "quench_ps": 13.8, "partly_crystallised": false, "strongest_bragg_peak_of_the_cations": 0.308, "barriers_ev": {"electrons": 1.544, "holes": 0.218}, "r2scan_gap_at_one_k_point_ev": 1.702, "largest_force_left_ev_angstrom": 0.097, "structure_from_learned_potential": {"lattice_angstrom": [[9.567, 5.524, 0.0], [-9.567, 5.524, 0.0], [0.0, 0.0, 46.936]], "sites_fractional": [["Ga", 0.9997, 0.4972, 0.5987], ["Ga", 0.1643, 0.8311, 0.6003], ["Ga", 0.0013, 0.9959, 0.5948], ["Ga", 0.1651, 0.3273, 0.6], ["Ga", 0.3298, 0.6611, 0.5966], ["Ga", 0.3339, 0.1652, 0.6005], ["Ga", 0.4987, 0.4967, 0.5973], ["Ga", 0.6623, 0.8288, 0.5965], ["Ga", 0.4978, 0.998, 0.5969], ["Ga", 0.6682, 0.3371, 0.5983], ["Ga", 0.8329, 0.6647, 0.5972], ["Ga", 0.834, 0.1665, 0.5964], ["N", 0.1649, 0.6657, 0.5851], ["N", 0.3305, 0.9981, 0.5855], ["N", 0.168, 0.1639, 0.5846], ["N", 0.3308, 0.4944, 0.5842], ["N", 0.4971, 0.8307, 0.5836], ["N", 0.498, 0.3302, 0.5844], ["N", 0.6649, 0.6637, 0.5839], ["N", 0.8322, 0.9974, 0.5844], ["N", 0.6662, 0.1662, 0.5844], ["N", 0.8354, 0.5001, 0.5838], ["N", 0.9998, 0.8299, 0.5826], ["N", 0.0014, 0.3315, 0.5843], ["Ga", 0.1659, 0.6669, 0.543], ["Ga", 0.332, 0.9998, 0.5432], ["Ga", 0.168, 0.1673, 0.5428], ["Ga", 0.3329, 0.4988, 0.5426], ["Ga", 0.4994, 0.833, 0.5421], ["Ga", 0.4994, 0.3324, 0.5428], ["Ga", 0.6666, 0.6658, 0.5422], ["Ga", 0.8332, 0.9998, 0.5421], ["Ga", 0.6665, 0.167, 0.5425], ["Ga", 0.8338, 0.5, 0.5425], ["Ga", 0.0003, 0.8323, 0.5419], ["Ga", 0.001, 0.3338, 0.5427], ["N", 0.0, 0.5, 0.5288], ["N", 0.1667, 0.8333, 0.5288], ["N", 0.0, 0.0, 0.5288], ["N", 0.1667, 0.3333, 0.5288], ["N", 0.3333, 0.6667, 0.5288], ["N", 0.3333, 0.1667, 0.5288], ["N", 0.5, 0.5, 0.5288], ["N", 0.6667, 0.8333, 0.5288], ["N", 0.5, 0.0, 0.5288], ["N", 0.6667, 0.3333, 0.5288], ["N", 0.8333, 0.6667, 0.5288], ["N", 0.8333, 0.1667, 0.5288], ["Ga", 0.0, 0.5, 0.4871], ["Ga", 0.1667, 0.8333, 0.4871], ["Ga", 0.0, 0.0, 0.4871], ["Ga", 0.1667, 0.3333, 0.4871], ["Ga", 0.3333, 0.6667, 0.4871], ["Ga", 0.3333, 0.1667, 0.4871], ["Ga", 0.5, 0.5, 0.4871], ["Ga", 0.6667, 0.8333, 0.4871], ["Ga", 0.5, 0.0, 0.4871], ["Ga", 0.6667, 0.3333, 0.4871], ["Ga", 0.8333, 0.6667, 0.4871], ["Ga", 0.8333, 0.1667, 0.4871], ["N", 0.1667, 0.6667, 0.4735], ["N", 0.3333, 1.0, 0.4735], ["N", 0.1667, 0.1667, 0.4735], ["N", 0.3333, 0.5, 0.4735], ["N", 0.5, 0.8333, 0.4735], ["N", 0.5, 0.3333, 0.4735], ["N", 0.6667, 0.6667, 0.4735], ["N", 0.8333, 1.0, 0.4735], ["N", 0.6667, 0.1667, 0.4735], ["N", 0.8333, 0.5, 0.4735], ["N", 0.0, 0.8333, 0.4735], ["N", 1.0, 0.3333, 0.4735], ["Ga", 0.1667, 0.6667, 0.4318], ["Ga", 0.3333, 1.0, 0.4318], ["Ga", 0.1667, 0.1667, 0.4318], ["Ga", 0.3333, 0.5, 0.4318], ["Ga", 0.5, 0.8333, 0.4318], ["Ga", 0.5, 0.3333, 0.4318], ["Ga", 0.6667, 0.6667, 0.4318], ["Ga", 0.8333, 1.0, 0.4318], ["Ga", 0.6667, 0.1667, 0.4318], ["Ga", 0.8333, 0.5, 0.4318], ["Ga", 0.0, 0.8333, 0.4318], ["Ga", 1.0, 0.3333, 0.4318], ["N", 0.0, 0.5, 0.4181], ["N", 0.1667, 0.8333, 0.4181], ["N", 0.0, 0.0, 0.4181], ["N", 0.1667, 0.3333, 0.4181], ["N", 0.3333, 0.6667, 0.4181], ["N", 0.3333, 0.1667, 0.4181], ["N", 0.5, 0.5, 0.4181], ["N", 0.6667, 0.8333, 0.4181], ["N", 0.5, 0.0, 0.4181], ["N", 0.6667, 0.3333, 0.4181], ["N", 0.8333, 0.6667, 0.4181], ["N", 0.8333, 0.1667, 0.4181], ["Ga", 0.0, 0.5, 0.3764], ["Ga", 0.1667, 0.8333, 0.3764], ["Ga", 0.0, 0.0, 0.3764], ["Ga", 0.1667, 0.3333, 0.3764], ["Ga", 0.3333, 0.6667, 0.3764], ["Ga", 0.3333, 0.1667, 0.3764], ["Ga", 0.5, 0.5, 0.3764], ["Ga", 0.6667, 0.8333, 0.3764], ["Ga", 0.5, 0.0, 0.3764], ["Ga", 0.6667, 0.3333, 0.3764], ["Ga", 0.8333, 0.6667, 0.3764], ["Ga", 0.8333, 0.1667, 0.3764], ["N", 0.1667, 0.6667, 0.3628], ["N", 0.3333, 1.0, 0.3628], ["N", 0.1667, 0.1667, 0.3628], ["N", 0.3333, 0.5, 0.3628], ["N", 0.5, 0.8333, 0.3628], ["N", 0.5, 0.3333, 0.3628], ["N", 0.6667, 0.6667, 0.3628], ["N", 0.8333, 1.0, 0.3628], ["N", 0.6667, 0.1667, 0.3628], ["N", 0.8333, 0.5, 0.3628], ["N", 0.0, 0.8333, 0.3628], ["N", 1.0, 0.3333, 0.3628], ["H", 0.3333, 1.0, 0.3411], ["H", 0.1667, 0.1667, 0.3411], ["H", 0.3333, 0.5, 0.3411], ["H", 0.5, 0.8333, 0.3411], ["H", 0.6667, 0.6667, 0.3411], ["H", 0.6667, 0.1667, 0.3411], ["H", 0.8333, 0.5, 0.3411], ["H", 0.0, 0.8333, 0.3411], ["H", 1.0, 0.3333, 0.3411], ["Ga", 0.003, 0.4988, 0.9994], ["Ga", 0.1762, 0.8346, 0.9981], ["Ga", 0.0048, 0.996, 0.0002], ["Ga", 0.1683, 0.3296, 0.0083], ["Ga", 0.3354, 0.6626, 0.0002], ["Ga", 0.3362, 0.1627, 0.9985], ["Ga", 0.5019, 0.4907, 0.0013], ["Ga", 0.6678, 0.8282, 0.0005], ["Ga", 0.499, 0.9941, 0.999], ["Ga", 0.6674, 0.3269, 0.0016], ["Ga", 0.8364, 0.6636, 0.0002], ["Ga", 0.8361, 0.1646, 0.0004], ["N", 0.1695, 0.6645, 0.0128], ["N", 0.3363, 0.9997, 0.0139], ["N", 0.17, 0.1633, 0.0142], ["N", 0.3364, 0.4966, 0.0141], ["N", 0.5014, 0.8285, 0.0137], ["N", 0.5003, 0.3253, 0.0146], ["N", 0.6676, 0.6619, 0.0139], ["N", 0.8363, 0.9956, 0.0136], ["N", 0.6672, 0.1598, 0.014], ["N", 0.8355, 0.4959, 0.0138], ["N", 0.0059, 0.8297, 0.0126], ["N", 0.0027, 0.333, 0.0146], ["Ga", 0.167, 0.667, 0.0548], ["Ga", 0.3339, 0.9999, 0.055], ["Ga", 0.1674, 0.1641, 0.0563], ["Ga", 0.3356, 0.5019, 0.0564], ["Ga", 0.5007, 0.8336, 0.0552], ["Ga", 0.4997, 0.3316, 0.0557], ["Ga", 0.6673, 0.6666, 0.0554], ["Ga", 0.8336, 0.9993, 0.0552], ["Ga", 0.6659, 0.1651, 0.0554], ["Ga", 0.8335, 0.4996, 0.0553], ["Ga", 0.0013, 0.8325, 0.0548], ["Ga", 0.9984, 0.3336, 0.0564], ["N", 0.0, 0.5, 0.069], ["N", 0.1667, 0.8333, 0.069], ["N", 0.0, 0.0, 0.069], ["N", 0.1667, 0.3333, 0.069], ["N", 0.3333, 0.6667, 0.069], ["N", 0.3333, 0.1667, 0.069], ["N", 0.5, 0.5, 0.069], ["N", 0.6667, 0.8333, 0.069], ["N", 0.5, 0.0, 0.069], ["N", 0.6667, 0.3333, 0.069], ["N", 0.8333, 0.6667, 0.069], ["N", 0.8333, 0.1667, 0.069], ["Ga", 0.0, 0.5, 0.1107], ["Ga", 0.1667, 0.8333, 0.1107], ["Ga", 0.0, 0.0, 0.1107], ["Ga", 0.1667, 0.3333, 0.1107], ["Ga", 0.3333, 0.6667, 0.1107], ["Ga", 0.3333, 0.1667, 0.1107], ["Ga", 0.5, 0.5, 0.1107], ["Ga", 0.6667, 0.8333, 0.1107], ["Ga", 0.5, 0.0, 0.1107], ["Ga", 0.6667, 0.3333, 0.1107], ["Ga", 0.8333, 0.6667, 0.1107], ["Ga", 0.8333, 0.1667, 0.1107], ["N", 0.1667, 0.6667, 0.1243], ["N", 0.3333, 1.0, 0.1243], ["N", 0.1667, 0.1667, 0.1243], ["N", 0.3333, 0.5, 0.1243], ["N", 0.5, 0.8333, 0.1243], ["N", 0.5, 0.3333, 0.1243], ["N", 0.6667, 0.6667, 0.1243], ["N", 0.8333, 1.0, 0.1243], ["N", 0.6667, 0.1667, 0.1243], ["N", 0.8333, 0.5, 0.1243], ["N", 0.0, 0.8333, 0.1243], ["N", 1.0, 0.3333, 0.1243], ["Ga", 0.1667, 0.6667, 0.166], ["Ga", 0.3333, 1.0, 0.166], ["Ga", 0.1667, 0.1667, 0.166], ["Ga", 0.3333, 0.5, 0.166], ["Ga", 0.5, 0.8333, 0.166], ["Ga", 0.5, 0.3333, 0.166], ["Ga", 0.6667, 0.6667, 0.166], ["Ga", 0.8333, 1.0, 0.166], ["Ga", 0.6667, 0.1667, 0.166], ["Ga", 0.8333, 0.5, 0.166], ["Ga", 0.0, 0.8333, 0.166], ["Ga", 1.0, 0.3333, 0.166], ["N", 0.0, 0.5, 0.1796], ["N", 0.1667, 0.8333, 0.1796], ["N", 0.0, 0.0, 0.1796], ["N", 0.1667, 0.3333, 0.1796], ["N", 0.3333, 0.6667, 0.1796], ["N", 0.3333, 0.1667, 0.1796], ["N", 0.5, 0.5, 0.1796], ["N", 0.6667, 0.8333, 0.1796], ["N", 0.5, 0.0, 0.1796], ["N", 0.6667, 0.3333, 0.1796], ["N", 0.8333, 0.6667, 0.1796], ["N", 0.8333, 0.1667, 0.1796], ["Ga", 0.0, 0.5, 0.2213], ["Ga", 0.1667, 0.8333, 0.2213], ["Ga", 0.0, 0.0, 0.2213], ["Ga", 0.1667, 0.3333, 0.2213], ["Ga", 0.3333, 0.6667, 0.2213], ["Ga", 0.3333, 0.1667, 0.2213], ["Ga", 0.5, 0.5, 0.2213], ["Ga", 0.6667, 0.8333, 0.2213], ["Ga", 0.5, 0.0, 0.2213], ["Ga", 0.6667, 0.3333, 0.2213], ["Ga", 0.8333, 0.6667, 0.2213], ["Ga", 0.8333, 0.1667, 0.2213], ["N", 0.1667, 0.6667, 0.235], ["N", 0.3333, 1.0, 0.235], ["N", 0.1667, 0.1667, 0.235], ["N", 0.3333, 0.5, 0.235], ["N", 0.5, 0.8333, 0.235], ["N", 0.5, 0.3333, 0.235], ["N", 0.6667, 0.6667, 0.235], ["N", 0.8333, 1.0, 0.235], ["N", 0.6667, 0.1667, 0.235], ["N", 0.8333, 0.5, 0.235], ["N", 0.0, 0.8333, 0.235], ["N", 1.0, 0.3333, 0.235], ["H", 0.3333, 1.0, 0.2567], ["H", 0.1667, 0.1667, 0.2567], ["H", 0.3333, 0.5, 0.2567], ["H", 0.5, 0.8333, 0.2567], ["H", 0.6667, 0.6667, 0.2567], ["H", 0.6667, 0.1667, 0.2567], ["H", 0.8333, 0.5, 0.2567], ["H", 0.0, 0.8333, 0.2567], ["H", 1.0, 0.3333, 0.2567], ["N", 0.484, 0.7559, 0.8149], ["O", 0.5655, 0.1958, 0.9088], ["Sc", 0.6409, 0.6237, 0.941], ["Sc", 0.8465, 0.0778, 0.878], ["Sc", 0.5248, 0.8286, 0.9323], ["B", 0.1955, 0.0196, 0.8747], ["Sc", 0.824, 0.4854, 0.9406], ["O", 0.3614, 0.6558, 0.9614], ["N", 0.3565, 0.3589, 0.69], ["Sc", 0.8555, 0.5163, 0.6603], ["Sc", 0.0051, 0.3245, 0.6613], ["B", 0.051, 0.5984, 0.7941], ["N", 0.581, 0.1987, 0.6928], ["B", 0.0832, 0.3609, 0.8591], ["N", 0.783, 0.8399, 0.6901], ["O", 0.7819, 0.6274, 0.7464], ["O", 0.6335, 0.9446, 0.6869], ["Sc", 0.4656, 0.8218, 0.6572], ["B", 0.6119, 0.4443, 0.8592], ["N", 0.1502, 0.9967, 0.7003], ["N", 0.2223, 0.4397, 0.8588], ["O", 0.5258, 0.6967, 0.6869], ["N", 0.0363, 0.4467, 0.7388], ["N", 0.3499, 0.7994, 0.8622], ["N", 0.2517, 0.0703, 0.8497], ["Sc", 0.5675, 0.037, 0.7164], ["O", 0.8439, 0.3339, 0.9138], ["O", 0.7037, 0.992, 0.9146], ["O", 0.0102, 0.9458, 0.8092], ["O", 0.6713, 0.0791, 0.8619], ["O", 0.8325, 0.1566, 0.6375], ["O", 0.3302, 0.2782, 0.909], ["Sc", 0.1522, 0.8223, 0.6819], ["N", 0.6749, 0.3486, 0.6381], ["B", 0.5668, 0.1956, 0.8032], ["B", 0.7211, 0.302, 0.7026], ["N", 0.498, 0.4527, 0.8607], ["O", 0.9542, 0.4777, 0.8068], ["Sc", 0.3839, 0.3054, 0.7731], ["Sc", 0.6747, 0.6624, 0.6603], ["N", 0.9438, 0.2826, 0.8581], ["N", 0.8544, 0.6941, 0.6384], ["Sc", 0.8535, 0.0106, 0.9438], ["Sc", 0.3743, 0.7943, 0.7755], ["O", 0.2198, 0.0833, 0.7677], ["B", 0.3408, 0.7938, 0.7213], ["N", 0.4654, 0.6252, 0.9191], ["O", 0.0218, 0.0118, 0.9612], ["O", 0.2228, 0.4481, 0.9317], ["Sc", 0.6641, 0.1466, 0.9394], ["Sc", 0.3241, 0.4862, 0.6583], ["B", 0.3443, 0.5694, 0.9384], ["O", 0.2351, 0.2689, 0.8053], ["N", 0.1677, 0.4711, 0.6903], ["O", 0.9921, 0.4836, 0.9602], ["O", 0.9872, 0.9566, 0.636], ["Sc", 0.5134, 0.9457, 0.8345], ["N", 0.4654, 0.2296, 0.8072], ["N", 0.485, 0.9729, 0.9588], ["Sc", 0.002, 0.3337, 0.9353], ["Sc", 0.9607, 0.9799, 0.7122], ["Sc", 0.0669, 0.134, 0.7812], ["O", 0.1453, 0.9765, 0.8994], ["O", 0.8314, 0.328, 0.684], ["Sc", 0.7138, 0.2643, 0.8795], ["O", 0.4675, 0.2543, 0.742], ["O", 0.9102, 0.9699, 0.7554], ["O", 0.7134, 0.4199, 0.8568], ["Sc", 0.3246, 0.4738, 0.7224], ["O", 0.6997, 0.7484, 0.7976], ["B", 0.988, 0.8239, 0.6387], ["O", 0.9877, 0.4749, 0.6381], ["Sc", 0.4945, 0.3044, 0.9335], ["Sc", 0.6658, 0.1771, 0.6536], ["B", 0.0957, 0.4689, 0.7126], ["O", 0.506, 0.9957, 0.6368], ["O", 0.9661, 0.2594, 0.7757], ["O", 0.3323, 0.808, 0.6915], ["O", 0.3376, 0.6552, 0.6361], ["O", 0.3405, 0.1809, 0.6404], ["O", 0.5046, 0.5027, 0.6379], ["Sc", 0.1691, 0.1159, 0.93], ["Sc", 0.6044, 0.4565, 0.7263], ["O", 0.2186, 0.8494, 0.9598], ["Sc", 0.3484, 0.2793, 0.8385], ["O", 0.3651, 0.9284, 0.8049], ["O", 0.6798, 0.8223, 0.9601], ["O", 0.8983, 0.9643, 0.8537], ["O", 0.8223, 0.6459, 0.9612], ["B", 0.3417, 0.8241, 0.8897], ["N", 0.8503, 0.1741, 0.9608], ["N", 0.3716, 0.9167, 0.7385], ["O", 0.5034, 0.4663, 0.9628], ["O", 0.6733, 0.5097, 0.6844], ["O", 0.1931, 0.6414, 0.7984], ["O", 0.9961, 0.1472, 0.9139], ["O", 0.9927, 0.6444, 0.6977], ["O", 0.6565, 0.8282, 0.6366], ["B", 0.9284, 0.9862, 0.8258], ["O", 0.0119, 0.6782, 0.7771], ["O", 0.1613, 0.3136, 0.7484], ["O", 0.6687, 0.4887, 0.9179], ["N", 0.3484, 0.848, 0.9173], ["O", 0.3278, 0.1675, 0.9594], ["O", 0.6657, 0.3155, 0.9615], ["O", 0.5918, 0.8532, 0.7707], ["B", 0.5937, 0.7772, 0.7953], ["Sc", 0.1922, 0.171, 0.6681], ["Sc", 0.8773, 0.2792, 0.8147], ["Sc", 0.7625, 0.0453, 0.7704], ["B", 0.0538, 0.343, 0.754], ["Sc", 0.2988, 0.6339, 0.8349], ["O", 0.465, 0.4865, 0.7509], ["B", 0.3427, 0.894, 0.9461], ["Sc", 0.5085, 0.336, 0.6626], ["O", 0.7368, 0.1147, 0.7365], ["Sc", 0.8372, 0.989, 0.6554], ["Sc", 0.9248, 0.5673, 0.7368], ["O", 0.8908, 0.0716, 0.8101], ["O", 0.7487, 0.3858, 0.7262], ["N", 0.1634, 0.3168, 0.6401], ["O", 0.9881, 0.1293, 0.6835], ["B", 0.6483, 0.8249, 0.6915], ["Sc", 0.8622, 0.7741, 0.7761], ["N", 0.6625, 0.1544, 0.8028], ["Sc", 0.3087, 0.0688, 0.7308], ["Sc", 0.3588, 0.4557, 0.8926], ["O", 0.3341, 0.6806, 0.735], ["N", 0.1209, 0.831, 0.6399], ["Sc", 0.248, 0.0115, 0.8072]]}, "structure_after_r2scan": {"lattice_angstrom": [[9.567, 5.524, 0.0], [-9.567, 5.524, 0.0], [0.0, 0.0, 46.936]], "sites_fractional": [["Ga", 0.9983, 0.4998, 0.5986], ["Ga", 0.1627, 0.8338, 0.6006], ["Ga", 0.0001, 0.9984, 0.595], ["Ga", 0.1639, 0.3304, 0.5998], ["Ga", 0.3299, 0.6646, 0.5964], ["Ga", 0.3328, 0.1679, 0.6006], ["Ga", 0.4977, 0.4992, 0.5974], ["Ga", 0.6618, 0.8317, 0.5965], ["Ga", 0.4977, 0.0009, 0.5968], ["Ga", 0.6668, 0.3397, 0.5986], ["Ga", 0.832, 0.6673, 0.5972], ["Ga", 0.8329, 0.1696, 0.5964], ["N", 0.1642, 0.6684, 0.585], ["N", 0.3298, 0.0003, 0.5855], ["N", 0.1668, 0.166, 0.5846], ["N", 0.3304, 0.4974, 0.5841], ["N", 0.4971, 0.8337, 0.5834], ["N", 0.4967, 0.3327, 0.5843], ["N", 0.6641, 0.6662, 0.5839], ["N", 0.8317, 0.0005, 0.5843], ["N", 0.6656, 0.169, 0.5842], ["N", 0.8343, 0.5027, 0.5837], ["N", 0.999, 0.8326, 0.5827], ["N", 0.0001, 0.3343, 0.5841], ["Ga", 0.1657, 0.6673, 0.5431], ["Ga", 0.3318, 0.0001, 0.5434], ["Ga", 0.1679, 0.1676, 0.5429], ["Ga", 0.3328, 0.4991, 0.5427], ["Ga", 0.4994, 0.8335, 0.5421], ["Ga", 0.4993, 0.3328, 0.5429], ["Ga", 0.6665, 0.6661, 0.5424], ["Ga", 0.8332, 0.0002, 0.5422], ["Ga", 0.6665, 0.1675, 0.5426], ["Ga", 0.8337, 0.5003, 0.5426], ["Ga", 0.0003, 0.8326, 0.542], ["Ga", 0.0009, 0.3342, 0.5427], ["N", 0.0, 0.5, 0.5288], ["N", 0.1667, 0.8333, 0.5288], ["N", 0.0, 0.0, 0.5288], ["N", 0.1667, 0.3333, 0.5288], ["N", 0.3333, 0.6667, 0.5288], ["N", 0.3333, 0.1667, 0.5288], ["N", 0.5, 0.5, 0.5288], ["N", 0.6667, 0.8333, 0.5288], ["N", 0.5, 0.0, 0.5288], ["N", 0.6667, 0.3333, 0.5288], ["N", 0.8333, 0.6667, 0.5288], ["N", 0.8333, 0.1667, 0.5288], ["Ga", 0.0, 0.5, 0.4871], ["Ga", 0.1667, 0.8333, 0.4871], ["Ga", 0.0, 0.0, 0.4871], ["Ga", 0.1667, 0.3333, 0.4871], ["Ga", 0.3333, 0.6667, 0.4871], ["Ga", 0.3333, 0.1667, 0.4871], ["Ga", 0.5, 0.5, 0.4871], ["Ga", 0.6667, 0.8333, 0.4871], ["Ga", 0.5, 0.0, 0.4871], ["Ga", 0.6667, 0.3333, 0.4871], ["Ga", 0.8333, 0.6667, 0.4871], ["Ga", 0.8333, 0.1667, 0.4871], ["N", 0.1667, 0.6667, 0.4735], ["N", 0.3333, 1.0, 0.4735], ["N", 0.1667, 0.1667, 0.4735], ["N", 0.3333, 0.5, 0.4735], ["N", 0.5, 0.8333, 0.4735], ["N", 0.5, 0.3333, 0.4735], ["N", 0.6667, 0.6667, 0.4735], ["N", 0.8333, 1.0, 0.4735], ["N", 0.6667, 0.1667, 0.4735], ["N", 0.8333, 0.5, 0.4735], ["N", 0.0, 0.8333, 0.4735], ["N", 1.0, 0.3333, 0.4735], ["Ga", 0.1667, 0.6667, 0.4318], ["Ga", 0.3333, 1.0, 0.4318], ["Ga", 0.1667, 0.1667, 0.4318], ["Ga", 0.3333, 0.5, 0.4318], ["Ga", 0.5, 0.8333, 0.4318], ["Ga", 0.5, 0.3333, 0.4318], ["Ga", 0.6667, 0.6667, 0.4318], ["Ga", 0.8333, 1.0, 0.4318], ["Ga", 0.6667, 0.1667, 0.4318], ["Ga", 0.8333, 0.5, 0.4318], ["Ga", 0.0, 0.8333, 0.4318], ["Ga", 1.0, 0.3333, 0.4318], ["N", 0.0, 0.5, 0.4181], ["N", 0.1667, 0.8333, 0.4181], ["N", 0.0, 0.0, 0.4181], ["N", 0.1667, 0.3333, 0.4181], ["N", 0.3333, 0.6667, 0.4181], ["N", 0.3333, 0.1667, 0.4181], ["N", 0.5, 0.5, 0.4181], ["N", 0.6667, 0.8333, 0.4181], ["N", 0.5, 0.0, 0.4181], ["N", 0.6667, 0.3333, 0.4181], ["N", 0.8333, 0.6667, 0.4181], ["N", 0.8333, 0.1667, 0.4181], ["Ga", 0.0, 0.5, 0.3764], ["Ga", 0.1667, 0.8333, 0.3764], ["Ga", 0.0, 0.0, 0.3764], ["Ga", 0.1667, 0.3333, 0.3764], ["Ga", 0.3333, 0.6667, 0.3764], ["Ga", 0.3333, 0.1667, 0.3764], ["Ga", 0.5, 0.5, 0.3764], ["Ga", 0.6667, 0.8333, 0.3764], ["Ga", 0.5, 0.0, 0.3764], ["Ga", 0.6667, 0.3333, 0.3764], ["Ga", 0.8333, 0.6667, 0.3764], ["Ga", 0.8333, 0.1667, 0.3764], ["N", 0.1667, 0.6667, 0.3628], ["N", 0.3333, 1.0, 0.3628], ["N", 0.1667, 0.1667, 0.3628], ["N", 0.3333, 0.5, 0.3628], ["N", 0.5, 0.8333, 0.3628], ["N", 0.5, 0.3333, 0.3628], ["N", 0.6667, 0.6667, 0.3628], ["N", 0.8333, 1.0, 0.3628], ["N", 0.6667, 0.1667, 0.3628], ["N", 0.8333, 0.5, 0.3628], ["N", 0.0, 0.8333, 0.3628], ["N", 1.0, 0.3333, 0.3628], ["H", 0.3333, 1.0, 0.3411], ["H", 0.1667, 0.1667, 0.3411], ["H", 0.3333, 0.5, 0.3411], ["H", 0.5, 0.8333, 0.3411], ["H", 0.6667, 0.6667, 0.3411], ["H", 0.6667, 0.1667, 0.3411], ["H", 0.8333, 0.5, 0.3411], ["H", 0.0, 0.8333, 0.3411], ["H", 1.0, 0.3333, 0.3411], ["Ga", 0.0021, 0.5028, 0.9991], ["Ga", 0.1759, 0.8386, 0.9979], ["Ga", 0.0042, 0.0001, 0.9994], ["Ga", 0.1682, 0.3331, 0.0075], ["Ga", 0.3354, 0.6671, 0.0002], ["Ga", 0.3354, 0.1663, 0.998], ["Ga", 0.5017, 0.4948, 0.0009], ["Ga", 0.6675, 0.8325, 0.9999], ["Ga", 0.4985, 0.9983, 0.9987], ["Ga", 0.6666, 0.3308, 0.001], ["Ga", 0.8355, 0.6676, 0.9999], ["Ga", 0.8352, 0.1688, 0.9997], ["N", 0.1691, 0.6682, 0.0128], ["N", 0.3359, 0.0037, 0.0138], ["N", 0.1696, 0.1665, 0.0139], ["N", 0.3362, 0.5003, 0.014], ["N", 0.5018, 0.8327, 0.0137], ["N", 0.4997, 0.3291, 0.0142], ["N", 0.6672, 0.6661, 0.0137], ["N", 0.8361, 0.9996, 0.0132], ["N", 0.6668, 0.1642, 0.0138], ["N", 0.8345, 0.4996, 0.0136], ["N", 0.0057, 0.8339, 0.0124], ["N", 0.0027, 0.3368, 0.0142], ["Ga", 0.1668, 0.6675, 0.0546], ["Ga", 0.3339, 0.0006, 0.0548], ["Ga", 0.1674, 0.1645, 0.0559], ["Ga", 0.3356, 0.5021, 0.0561], ["Ga", 0.5009, 0.8343, 0.055], ["Ga", 0.4996, 0.3318, 0.0553], ["Ga", 0.6672, 0.6672, 0.0551], ["Ga", 0.8335, 0.9997, 0.0548], ["Ga", 0.6658, 0.1657, 0.055], ["Ga", 0.8332, 0.5, 0.0551], ["Ga", 0.0013, 0.8331, 0.0545], ["Ga", 0.9984, 0.3339, 0.0561], ["N", 0.0, 0.5, 0.069], ["N", 0.1667, 0.8333, 0.069], ["N", 0.0, 0.0, 0.069], ["N", 0.1667, 0.3333, 0.069], ["N", 0.3333, 0.6667, 0.069], ["N", 0.3333, 0.1667, 0.069], ["N", 0.5, 0.5, 0.069], ["N", 0.6667, 0.8333, 0.069], ["N", 0.5, 0.0, 0.069], ["N", 0.6667, 0.3333, 0.069], ["N", 0.8333, 0.6667, 0.069], ["N", 0.8333, 0.1667, 0.069], ["Ga", 0.0, 0.5, 0.1107], ["Ga", 0.1667, 0.8333, 0.1107], ["Ga", 0.0, 0.0, 0.1107], ["Ga", 0.1667, 0.3333, 0.1107], ["Ga", 0.3333, 0.6667, 0.1107], ["Ga", 0.3333, 0.1667, 0.1107], ["Ga", 0.5, 0.5, 0.1107], ["Ga", 0.6667, 0.8333, 0.1107], ["Ga", 0.5, 0.0, 0.1107], ["Ga", 0.6667, 0.3333, 0.1107], ["Ga", 0.8333, 0.6667, 0.1107], ["Ga", 0.8333, 0.1667, 0.1107], ["N", 0.1667, 0.6667, 0.1243], ["N", 0.3333, 1.0, 0.1243], ["N", 0.1667, 0.1667, 0.1243], ["N", 0.3333, 0.5, 0.1243], ["N", 0.5, 0.8333, 0.1243], ["N", 0.5, 0.3333, 0.1243], ["N", 0.6667, 0.6667, 0.1243], ["N", 0.8333, 1.0, 0.1243], ["N", 0.6667, 0.1667, 0.1243], ["N", 0.8333, 0.5, 0.1243], ["N", 0.0, 0.8333, 0.1243], ["N", 1.0, 0.3333, 0.1243], ["Ga", 0.1667, 0.6667, 0.166], ["Ga", 0.3333, 1.0, 0.166], ["Ga", 0.1667, 0.1667, 0.166], ["Ga", 0.3333, 0.5, 0.166], ["Ga", 0.5, 0.8333, 0.166], ["Ga", 0.5, 0.3333, 0.166], ["Ga", 0.6667, 0.6667, 0.166], ["Ga", 0.8333, 1.0, 0.166], ["Ga", 0.6667, 0.1667, 0.166], ["Ga", 0.8333, 0.5, 0.166], ["Ga", 0.0, 0.8333, 0.166], ["Ga", 1.0, 0.3333, 0.166], ["N", 0.0, 0.5, 0.1796], ["N", 0.1667, 0.8333, 0.1796], ["N", 0.0, 0.0, 0.1796], ["N", 0.1667, 0.3333, 0.1796], ["N", 0.3333, 0.6667, 0.1796], ["N", 0.3333, 0.1667, 0.1796], ["N", 0.5, 0.5, 0.1796], ["N", 0.6667, 0.8333, 0.1796], ["N", 0.5, 0.0, 0.1796], ["N", 0.6667, 0.3333, 0.1796], ["N", 0.8333, 0.6667, 0.1796], ["N", 0.8333, 0.1667, 0.1796], ["Ga", 0.0, 0.5, 0.2213], ["Ga", 0.1667, 0.8333, 0.2213], ["Ga", 0.0, 0.0, 0.2213], ["Ga", 0.1667, 0.3333, 0.2213], ["Ga", 0.3333, 0.6667, 0.2213], ["Ga", 0.3333, 0.1667, 0.2213], ["Ga", 0.5, 0.5, 0.2213], ["Ga", 0.6667, 0.8333, 0.2213], ["Ga", 0.5, 0.0, 0.2213], ["Ga", 0.6667, 0.3333, 0.2213], ["Ga", 0.8333, 0.6667, 0.2213], ["Ga", 0.8333, 0.1667, 0.2213], ["N", 0.1667, 0.6667, 0.235], ["N", 0.3333, 1.0, 0.235], ["N", 0.1667, 0.1667, 0.235], ["N", 0.3333, 0.5, 0.235], ["N", 0.5, 0.8333, 0.235], ["N", 0.5, 0.3333, 0.235], ["N", 0.6667, 0.6667, 0.235], ["N", 0.8333, 1.0, 0.235], ["N", 0.6667, 0.1667, 0.235], ["N", 0.8333, 0.5, 0.235], ["N", 0.0, 0.8333, 0.235], ["N", 1.0, 0.3333, 0.235], ["H", 0.3333, 1.0, 0.2567], ["H", 0.1667, 0.1667, 0.2567], ["H", 0.3333, 0.5, 0.2567], ["H", 0.5, 0.8333, 0.2567], ["H", 0.6667, 0.6667, 0.2567], ["H", 0.6667, 0.1667, 0.2567], ["H", 0.8333, 0.5, 0.2567], ["H", 0.0, 0.8333, 0.2567], ["H", 1.0, 0.3333, 0.2567], ["N", 0.4778, 0.7753, 0.815], ["O", 0.563, 0.2083, 0.9081], ["Sc", 0.639, 0.6331, 0.9404], ["Sc", 0.8407, 0.0957, 0.8775], ["Sc", 0.5209, 0.8377, 0.9318], ["B", 0.1932, 0.033, 0.8738], ["Sc", 0.8207, 0.494, 0.9403], ["O", 0.3611, 0.6678, 0.9615], ["N", 0.3508, 0.3663, 0.6894], ["Sc", 0.856, 0.5254, 0.6609], ["Sc", 0.0008, 0.3306, 0.6617], ["B", 0.0457, 0.62, 0.7936], ["N", 0.579, 0.2066, 0.6934], ["B", 0.0701, 0.3891, 0.8604], ["N", 0.7822, 0.8491, 0.6899], ["O", 0.7805, 0.6457, 0.746], ["O", 0.6338, 0.9539, 0.6865], ["Sc", 0.4651, 0.8284, 0.6574], ["B", 0.6057, 0.4661, 0.8604], ["N", 0.1474, 0.0085, 0.7], ["N", 0.2084, 0.4725, 0.8612], ["O", 0.5248, 0.7056, 0.6867], ["N", 0.037, 0.4662, 0.7379], ["N", 0.3466, 0.8294, 0.8613], ["N", 0.2487, 0.085, 0.8488], ["Sc", 0.5637, 0.0432, 0.7165], ["O", 0.8404, 0.3443, 0.9136], ["O", 0.6993, 0.0017, 0.914], ["O", 0.0051, 0.9649, 0.8085], ["O", 0.6664, 0.097, 0.8615], ["O", 0.8296, 0.1634, 0.6372], ["O", 0.3253, 0.2899, 0.9085], ["Sc", 0.1528, 0.8346, 0.6822], ["N", 0.6718, 0.3538, 0.6382], ["B", 0.5662, 0.2175, 0.8026], ["B", 0.7192, 0.3117, 0.7031], ["N", 0.4894, 0.4712, 0.8609], ["O", 0.9455, 0.4967, 0.8047], ["Sc", 0.3815, 0.3244, 0.7726], ["Sc", 0.6726, 0.67, 0.66], ["N", 0.9317, 0.3039, 0.8579], ["N", 0.8513, 0.6987, 0.638], ["Sc", 0.8511, 0.0208, 0.9427], ["Sc", 0.365, 0.811, 0.775], ["O", 0.2171, 0.1047, 0.7666], ["B", 0.3358, 0.8062, 0.7208], ["N", 0.4602, 0.6332, 0.9192], ["O", 0.0188, 0.0223, 0.9606], ["O", 0.2192, 0.4556, 0.9334], ["Sc", 0.6604, 0.1564, 0.9383], ["Sc", 0.3209, 0.4926, 0.6578], ["B", 0.3417, 0.5784, 0.939], ["O", 0.2331, 0.2844, 0.8056], ["N", 0.1653, 0.4844, 0.6892], ["O", 0.9873, 0.4911, 0.9601], ["O", 0.9818, 0.9607, 0.6358], ["Sc", 0.5097, 0.9693, 0.8336], ["N", 0.4643, 0.2515, 0.8063], ["N", 0.4844, 0.9829, 0.9586], ["Sc", 0.9992, 0.3442, 0.9347], ["Sc", 0.9585, 0.9929, 0.7124], ["Sc", 0.0655, 0.156, 0.781], ["O", 0.1425, 0.989, 0.8985], ["O", 0.8283, 0.3362, 0.684], ["Sc", 0.713, 0.285, 0.8787], ["O", 0.4692, 0.2736, 0.7422], ["O", 0.9068, 0.9867, 0.7551], ["O", 0.7069, 0.4415, 0.8573], ["Sc", 0.3216, 0.4898, 0.7219], ["O", 0.6953, 0.7752, 0.7964], ["B", 0.9842, 0.8288, 0.6387], ["O", 0.9833, 0.4801, 0.6378], ["Sc", 0.4906, 0.315, 0.9328], ["Sc", 0.6635, 0.1834, 0.6544], ["B", 0.0942, 0.4854, 0.7115], ["O", 0.5075, 0.0016, 0.6364], ["O", 0.962, 0.2779, 0.7747], ["O", 0.3325, 0.8197, 0.6908], ["O", 0.3396, 0.6635, 0.6356], ["O", 0.3383, 0.1885, 0.6401], ["O", 0.5026, 0.5091, 0.6376], ["Sc", 0.1667, 0.1277, 0.9294], ["Sc", 0.6051, 0.4736, 0.7264], ["O", 0.2172, 0.86, 0.9598], ["Sc", 0.3517, 0.2936, 0.8378], ["O", 0.3611, 0.9499, 0.8033], ["O", 0.6787, 0.8316, 0.9595], ["O", 0.8961, 0.9855, 0.8532], ["O", 0.8188, 0.6534, 0.961], ["B", 0.3397, 0.8463, 0.8893], ["N", 0.8469, 0.1827, 0.9603], ["N", 0.3616, 0.9287, 0.7372], ["O", 0.5028, 0.4759, 0.9624], ["O", 0.6699, 0.5177, 0.684], ["O", 0.1863, 0.6613, 0.7989], ["O", 0.9931, 0.1609, 0.9133], ["O", 0.9898, 0.6562, 0.6971], ["O", 0.6554, 0.8338, 0.6363], ["B", 0.9258, 0.0074, 0.8253], ["O", 0.0121, 0.7032, 0.7766], ["O", 0.1598, 0.3325, 0.7482], ["O", 0.667, 0.4991, 0.9174], ["N", 0.3472, 0.8619, 0.9172], ["O", 0.3257, 0.177, 0.959], ["O", 0.6619, 0.3235, 0.9611], ["O", 0.5819, 0.8777, 0.7708], ["B", 0.5869, 0.8007, 0.7951], ["Sc", 0.1896, 0.179, 0.6681], ["Sc", 0.8738, 0.2997, 0.8137], ["Sc", 0.7618, 0.0624, 0.77], ["B", 0.0517, 0.3622, 0.7534], ["Sc", 0.292, 0.659, 0.8356], ["O", 0.4635, 0.5039, 0.7495], ["B", 0.3418, 0.906, 0.9461], ["Sc", 0.5054, 0.3435, 0.6628], ["O", 0.7369, 0.1275, 0.7354], ["Sc", 0.8341, 0.9967, 0.6556], ["Sc", 0.9231, 0.5843, 0.7367], ["O", 0.8895, 0.0939, 0.8097], ["O", 0.749, 0.4017, 0.7257], ["N", 0.1591, 0.3228, 0.6397], ["O", 0.9846, 0.1393, 0.683], ["B", 0.6475, 0.8339, 0.6917], ["Sc", 0.8574, 0.7933, 0.776], ["N", 0.661, 0.1753, 0.8021], ["Sc", 0.3099, 0.0888, 0.7304], ["Sc", 0.3471, 0.467, 0.8924], ["O", 0.3328, 0.6955, 0.7346], ["N", 0.1175, 0.837, 0.6399], ["Sc", 0.2393, 0.0269, 0.8061]]}, "definitions": "The barrier for holes is the channel's valence edge less the insulator's, and that for electrons is the insulator's conduction edge less the channel's. By our own rule, the glass's valence edge passes over one filled level for every 20 anions, which in oxides usually puts it 0.2 to 0.7 eV under the highest, and with nitrogen can put it further. Its conduction edge passes over up to as many empty levels that are spread over fewer than ten atoms.", "run_times": ["r²SCAN and HSE06 on the channel's crystal (4 atoms): 11 s on 16 vCPUs (Intel Xeon).", "melt, quench and vibrations of the glass with PET-MAD, 6 runs (115 atoms): 2,608 to 4,365 s each on 4 vCPUs (AMD EPYC).", "r²SCAN relaxation of the glass in the DFT code, 6 runs (115 atoms): 144 to 782 s each on 16 vCPUs (AMD EPYC, Intel Xeon).", "levels of the glass in the DFT code, once with HSE06 and twice with dielectric-dependent PBE0, 6 runs (115 atoms): 249 to 501 s each on 16 vCPUs (AMD EPYC, Intel Xeon).", "melt and quench of the insulator on the channel with PET-MAD, 10 runs (298 atoms): 774 to 1,953 s each on 16 vCPUs (AMD EPYC, Intel Xeon).", "r²SCAN relaxation of the stack in the DFT code, 10 runs (388 atoms): 407 to 899 s each on 16 vCPUs (AMD EPYC, Intel Xeon)."]}